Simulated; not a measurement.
{"formula": "Y3GaS6", "space_group": "Cmc2_1", "property": "lattice thermal conductivity", "of": {"temperature_K": 300}, "method": {"name": "the phonons' Boltzmann equation with three-phonon, four-phonon and isotope scattering, and wave-like tunnelling between branches, on forces from r²SCAN", "program": "The DFT code, phono3py 4.13 and FourPhonon 1.3, with our own scripts for the force constants", "known_error": "In our test of r²SCAN near 300 K on 44 crystals that are bonded in three dimensions, it lay typically 13% above single crystals' measured values and 50% above polycrystals', and one in ten was off by a factor of 2."}, "notes": ["The crystal is taken as perfectly ordered, and any mixing of its elements on one kind of site, as in a solid solution, would usually lower the conductivity, and greatly if their masses differ widely.", "The conductivity is a mean over directions, for the perfect lattice as it is at 0 K, whether or not that survives to this temperature.", "The force constants were fitted to the forces in 70 randomly displaced supercells, with Born charges found by perturbation theory with r²SCAN.", "The strongest bonds set the cubic forces' share, which says little of a loosely held atom.", "The carriers' medians are weighted by the heat that each mode carries, and that of the free path needn't be the product of the other two. These medians follow whichever modes still carry the heat, so more scattering can raise them.", "Branches are counted from the lowest at each wavevector.", "The phonons' mesh has 270 wavevectors, and a listed mode's share of the heat is that of all its equivalent wavevectors together. The modes nearest Γ also stand for the longer waves that the mesh misses, so their shares, and those of the lowest frequencies, depend on the mesh.", "Tunnelling between branches is in the conductivity, and is left out of the shares of the heat and of the medians.", "The grains' walls are taken to scatter every phonon. The values by axis within one grain have the bulk crystal's tunnelling.", "An element's sites are numbered in the order in which the structure lists them.", "Wavevectors q are in the reciprocal axes of the conventional cell.", "The remaining notes are on the crystal's structure and ground state.", "The gap in r²SCAN is typically 20 to 30% too narrow, by our tests."], "values": {"conductivity_W_per_m_K": 3.5, "conductivity_by_axis_W_per_m_K": {"a": 3.7, "b": 2.7, "c": 4.0}, "isotopically_pure_conductivity_W_per_m_K": 3.5, "conductivity_in_100_nm_grains_W_per_m_K": 2.2, "conductivity_by_axis_within_one_100_nm_grain_W_per_m_K": {"a": 2.3, "b": 1.8, "c": 2.4}, "frequency_below_which_heat_is_carried_in_100_nm_grains_cm-1": {"50%": 55, "90%": 136}, "percent_of_heat_by_the_lowest_three_branches_in_100_nm_grains": 71, "lattice_thermal_diffusivity_mm2_per_s": 2.1, "isochoric_heat_capacity_MJ_per_m3_K": 1.65, "heat_carriers": {"median_free_path_nm": 52, "median_speed_km_per_s": 2.8, "median_lifetime_ps": 16, "percent_of_heat_capacity_that_carries_half_the_heat": 0.57}, "frequency_below_which_heat_is_carried_cm-1": {"50%": 46, "90%": 103}, "percent_of_heat_by_frequency_cm-1": {"0 to 40": 40, "40 to 60": 31, "60 to 80": 14, "80 to 100": 4, "100 to 120": 3, "120 to 140": 2, "140 to 160": 1, "over 160": 5}, "percent_of_heat_by_branch": {"1": 19, "2": 32, "3": 31, "4": 3, "5": 2, "6": 1, "7 to 60": 13}, "modes_that_carry_the_most_heat": [{"branch": 3, "at": "q = (1/5, 0, 0)", "equivalent_wavevectors": 2, "frequency_cm-1": 38, "speed_km_per_s": 5.8, "lifetime_ps": 52, "percent_of_heat": 6.1}, {"branch": 3, "at": "q = (0, 0, 1/9)", "equivalent_wavevectors": 2, "frequency_cm-1": 34, "speed_km_per_s": 5.9, "lifetime_ps": 57, "percent_of_heat": 6.0}, {"branch": 2, "at": "q = (1/5, 0, 1/9)", "equivalent_wavevectors": 4, "frequency_cm-1": 29, "speed_km_per_s": 3.4, "lifetime_ps": 68, "percent_of_heat": 4.6}, {"branch": 3, "at": "q = (1/5, 0, 1/9)", "equivalent_wavevectors": 4, "frequency_cm-1": 47, "speed_km_per_s": 5.2, "lifetime_ps": 22, "percent_of_heat": 3.5}, {"branch": 2, "at": "q = (0, 1/3, 1/9)", "equivalent_wavevectors": 4, "frequency_cm-1": 33, "speed_km_per_s": 3.3, "lifetime_ps": 41, "percent_of_heat": 3.3}, {"branch": 2, "at": "q = (1/5, 1/3, 0)", "equivalent_wavevectors": 4, "frequency_cm-1": 34, "speed_km_per_s": 3.2, "lifetime_ps": 41, "percent_of_heat": 3.0}, {"branch": 2, "at": "q = (1/5, 1/3, 1/9)", "equivalent_wavevectors": 8, "frequency_cm-1": 37, "speed_km_per_s": 2.9, "lifetime_ps": 29, "percent_of_heat": 2.9}, {"branch": 3, "at": "q = (0, 1/3, 0)", "equivalent_wavevectors": 2, "frequency_cm-1": 45, "speed_km_per_s": 5.2, "lifetime_ps": 20, "percent_of_heat": 2.6}], "heat_capacity_weighted_anharmonic_linewidth_percent_of_frequency": 1.5, "cubic_forces_at_classical_thermal_displacements_percent_of_harmonic": 18, "four_phonon_percent_of_heat_carrying_phonons_scattering": 4, "tunnelling_percent_of_conductivity": 7}, "structure": {"cell": {"a": 10.694, "b": 13.287, "c": 6.451}, "sites": [["Y", "4a", 0, 0.0984, 0], ["Y", "8b", 0.185, 0.4002, 0.0875], ["Ga", "4a", 0, 0.2996, 0.6251], ["S", "4a", 0, 0.2832, 0.2758], ["S", "4a", 0, 0.459, 0.7691], ["S", "8b", 0.1626, 0.03, 0.2928], ["S", "8b", 0.1647, 0.2331, 0.8025]], "relaxed_in": "r²SCAN", "starting_structure": "a calculated one from the Materials Project"}, "ground_state": {"method": "r²SCAN", "program": "dft", "energy_above_hull_meV_per_atom": 0, "magnetic_order": "none"}, "notes_on_the_results": {"notes": ["The conductivity would be 4% higher without four-phonon scattering, and unchanged in the relaxation-time approximation.", "Our own correction for the longest sound waves, which phono3py's mesh samples poorly, gives 16% of the conductivity.", "Tunnelling isn't calculated again for the mean values without four-phonon scattering, with one isotope of each element and in grains, but is held at 0.26 W/(m K).", "By the fitted force constants, the lowest optical mode at Γ is 83 cm⁻¹, with 46% of its kinetic energy on Y (33% on Y2 and 13% on Y1), 31% on Ga and 24% on S (14% on S4); and the lowest mode of the waves that double the cell, at q = (1/2, 1/2, 0), is 51 cm⁻¹, moving the atoms mostly along c, with 45% of its kinetic energy on Y (43% on Y2), 37% on S (11% on S4 and 11% on S2) and 18% on Ga.", "A separate calculation of its harmonic spectrum, by frozen waves, found no imaginary mode at its own wavevectors."]}, "run_times": {"this_property": ["Drawing of randomly displaced supercells: 2 s on 4 vCPUs (Intel Xeon).", "r²SCAN single point, 74 runs: from 9 s (80 atoms, 3 k-points) to 41 s (100 atoms, 2×2×2 k-mesh) on 16 vCPUs, summing to 24 min.", "r²SCAN DFPT permittivity and Born charges with their ground state (20 atoms, 48 k-points, further k-points of its own for the field's response): 32 s on 16 vCPUs (AMD EPYC).", "phono3py and FourPhonon, phonon Boltzmann transport with three-phonon scattering and randomly sampled four-phonon processes, after a fit of force constants to given forces (20 atoms, 270 three-phonon q-points): 6.4 min on 16 vCPUs (AMD EPYC).", "Together these used 8.2 vCPU-hours."]}}